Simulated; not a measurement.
{"formula": "Ni3Fe4(PO4)6", "space_group": "P-1", "property": "magnetic ground state among collinear orders", "method": {"name": "r²SCAN+U (U = 2.4 eV on Ni and 2.5 eV on Fe)", "program": "dft", "known_error": "On oxides and halides with a U in our tests, it told rightly whether a magnet has a net moment or is an antiferromagnet in 158 of 184, missed measured ordered moments by 0.3 μB on average, and gave an order to 10 of 11 that really have none. Its competing phases and elements may have used any of our builds. Put on one zero, their energies agreed within 0.13 meV per atom in nine of ten, but about one magnetic run in fifty ended in another state."}, "notes": ["The moments are spins alone, and a site's is that within a sphere whose radius is about 0.4 of its atom's shortest bond.", "A label such as Ni1 counts that element's sites, in the structure's order.", "In our tests on oxides, the gap in r²SCAN with a U missed measured ones by 0.5 eV on average, and was about as often too wide as too narrow."], "caution": "Some of these results are doubtful; see the notes after them.", "values": {"magnetic_order": "antiferromagnetic", "kind_of_order_is_decided_in_this_method": true, "net_moment_μB_per_formula_unit": 0.0, "site_moments_μB": {"Ni1": [1.75, -1.75], "Ni2": [1.71, -1.71], "Fe1": [3.96, -3.96], "Fe2": [3.93, -3.93], "O1": [0.04, -0.04], "O4": [0.03, -0.03], "O5": [0.08, -0.08], "O6": [0.04, -0.04], "O7": [0.09, -0.09], "O9": [0.11, -0.11], "O11": [0.12, -0.12]}, "list_of_orders": [{"order": "the ground state's order (spins opposed in none of the Fe2–Fe2 pairs at 3.13 Å, all of the Fe2–Ni2 pairs at 3.14 Å, all of the Fe1–Fe1 pairs at 3.38 Å and all of the Ni1–Ni2 pairs at 3.46 Å)", "energy_meV_per_magnetic_atom": -17.0}, {"order": "spins opposed in all of the Fe2–Fe2 pairs at 3.13 Å, all of the Fe2–Ni2 pairs at 3.14 Å, all of the Fe1–Fe1 pairs at 3.38 Å and none of the Ni1–Ni2 pairs at 3.46 Å", "energy_meV_per_magnetic_atom": -15.1}, {"order": "spins opposed in none of the Fe2–Fe2 pairs at 3.13 Å, none of the Fe2–Ni2 pairs at 3.14 Å, all of the Fe1–Fe1 pairs at 3.38 Å and none of the Ni1–Ni2 pairs at 3.46 Å", "energy_meV_per_magnetic_atom": -14.6}, {"order": "Fe opposed to Ni (spins opposed in none of the Fe2–Fe2 pairs at 3.13 Å, all of the Fe2–Ni2 pairs at 3.14 Å, none of the Fe1–Fe1 pairs at 3.38 Å and none of the Ni1–Ni2 pairs at 3.46 Å)", "energy_meV_per_magnetic_atom": -5.2}, {"order": "parallel spins", "energy_meV_per_magnetic_atom": 0}]}, "structure": {"cell": {"a": 6.327, "b": 7.929, "c": 9.201, "alpha": 104.43, "beta": 108.68, "gamma": 101.24}, "sites": [["Ni", "1a", 0, 0, 0], ["Ni", "2i", 0.2663, 0.8023, 0.2738], ["Fe", "2i", 0.0489, 0.7253, 0.5256], ["Fe", "2i", 0.3902, 0.4521, 0.1202], ["P", "2i", 0.0909, 0.5951, 0.8342], ["P", "2i", 0.2355, 0.1458, 0.7758], ["P", "2i", 0.3974, 0.2254, 0.375], ["O", "2i", 0.022, 0.1907, 0.6692], ["O", "2i", 0.0614, 0.552, 0.6534], ["O", "2i", 0.1177, 0.7876, 0.9246], ["O", "2i", 0.1269, 0.5331, 0.1624], ["O", "2i", 0.2139, 0.9467, 0.7096], ["O", "2i", 0.2347, 0.1939, 0.9508], ["O", "2i", 0.2468, 0.2696, 0.4695], ["O", "2i", 0.2733, 0.0395, 0.2367], ["O", "2i", 0.3066, 0.5338, 0.914], ["O", "2i", 0.3685, 0.7737, 0.5002], ["O", "2i", 0.4541, 0.3695, 0.2982], ["O", "2i", 0.4631, 0.2628, 0.778]], "relaxed_in": "r²SCAN+U (U = 2.4 eV on Ni and 2.5 eV on Fe)", "starting_structure": "a measured one from the Crystallography Open Database"}, "ground_state": {"method": "r²SCAN+U", "program": "dft", "energy_above_hull_meV_per_atom": 0}, "notes_on_the_results": {"notes": ["By their coarse meshes of k-points, the list's energies can be several meV off.", "Spins are parallel out to 3.13 Å, and opposed in all of the Fe2–Ni2 pairs at 3.15 Å and in all of the Fe1–Ni2 pairs at 3.17 Å.", "This is the lowest state found from 49 collinear starts. The list's distances and energies, per Ni or Fe atom, are from rougher runs with fewer k-points, on the structure relaxed from parallel spins. With the two compared states relaxed and with the full k-points, this state lies 17.3 meV per Ni or Fe atom below parallel spins. The list leaves out further states, from −14.3 up.", "The electrons with a U may settle in several states, and this is the lowest that a search found in this cell."]}}